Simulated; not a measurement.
{"formula": "InU3O10", "space_group": "P-1", "property": "effective masses", "method": {"name": "r²SCAN+U without spin–orbit coupling or phonons, as the bare bands' conductivity masses, averaged over each edge's carriers at 300 K", "program": "The DFT code and BoltzTraP2 26.3.1"}, "notes": ["A carrier's mass is the harmonic mean over directions.", "The distance to the next band is the least at one k-point, among the states within 0.1 eV of the edge.", "The moments are held in their order, which a real crystal may have lost at 300 K. Another order, even of nearly the same energy, can halve or double a heavy mass.", "Values are capped at 50 mₑ. A heavier mass is only rough, and the interpolation's noise can make it far too light.", "These masses can depend strongly on the U, and with the same U two codes differed by a quarter in one of our tests. Real carriers in such a crystal may hop as small polarons, which are left out.", "In reality an actinide's 5f bands are much changed by spin–orbit coupling and by correlation, which are left out, so the figures for any edge that is made of them are only a rough guide.", "The remaining notes are on the crystal's structure and ground state.", "The ground state's moments on uranium are the spins alone, without the orbital moments that spin–orbit coupling brings. The real moments on uranium, and their order, may be quite different, or they may vanish.", "In our tests on UO₂, CeO₂ and CeF₃, the gap in r²SCAN+U was about 1 to 3 eV too narrow (against the measured gaps in Chen and Kaltsoyannis, J. Phys. Chem. C 126, 11426, 2022; Lukens et al., Chemical Science, 2023; and Itoh et al., Journal of Luminescence, 2009).", "With spin–orbit coupling a gap in r²SCAN+U is usually too narrow, so it needn't be nearer the real one than the gap without.", "r²SCAN+U can choose the wrong magnetic order, or give one to a crystal that really has none."], "caution": "Some of these results are doubtful; see the notes after them.", "values": {"electron_mass_mₑ": "over 50", "electron_masses_by_direction_mₑ": {"along c": 22, "at 5° from the normal to the ac plane": "over 50", "at 7° from the normal to the bc plane": "over 50"}, "electron_density_of_states_mass_mₑ": 34, "effective_density_of_conduction_states_at_300_K_per_cm3": 5.1e+21, "distance_to_the_next_conduction_band_of_its_spin_eV": 0.0, "hole_mass_mₑ": "over 50", "hole_masses_by_direction_mₑ": {"along a": "over 50", "at 10° from [1−1−1]": "over 50", "at 24° from [01−1]": "over 50"}, "hole_density_of_states_mass_mₑ": 26, "effective_density_of_valence_states_at_300_K_per_cm3": 3.3e+21, "distance_to_the_next_valence_band_of_its_spin_eV": 1.18}, "structure": {"cell": {"a": 5.646, "b": 5.654, "c": 7.712, "alpha": 70.74, "beta": 70.46, "gamma": 72.93}, "sites": [["In", "1a", 0, 0, 0], ["U", "1b", 0, 0, 0.5], ["U", "2i", 0.4693, 0.5419, 0.2381], ["O", "2i", 0.1085, 0.8962, 0.2509], ["O", "2i", 0.2378, 0.3208, 0.3537], ["O", "2i", 0.3024, 0.2393, 0.8621], ["O", "2i", 0.3089, 0.6813, 0.9599], ["O", "2i", 0.3171, 0.7041, 0.5399]], "relaxed_in": "r²SCAN+U (U = 1 eV on uranium)", "starting_structure": "a guess, made by putting other elements into another crystal's structure, and relaxing or resizing it with learned potentials"}, "ground_state": {"method": "r²SCAN+U", "program": "dft", "energy_above_hull_meV_per_atom": 0, "magnetic_order": "antiferromagnetic", "kind_of_order_is_decided_in_this_method": false}, "notes_on_the_results": {"notes": ["Electrons: 22.3 mₑ along c, 370 at 5° from the normal to the ac plane and 840 at 7° from the normal to the bc plane, with a harmonic mean of 61. Their density-of-states mass, with all bands and valleys, is 34.5 mₑ. At the edge's own wavevector, the next band of its spin lies 0.04 eV higher. Among the states within 0.1 eV of the edge, that vertical distance falls to zero.", "Holes: 150 mₑ along a, 16000 at 10° from [1−1−1] and 54000 at 24° from [01−1], with a harmonic mean of 440. Their density-of-states mass, with all bands and valleys, is 25.6 mₑ. At the edge's own wavevector, the next band of its spin lies 1.25 eV lower. Among the states within 0.1 eV of the edge, that vertical distance falls to about 1.18 eV.", "The gap of these bands, 1.36 eV, is well under HSE06's, 2.74, so their edges may be other states than the real ones, or have other shapes.", "The magnetic cell is twice as large as the crystal's primitive cell. That folds the bands, so the next band can be the same one, brought from another wavevector.", "The interpolation failed our checks on a uniform k-mesh of 140 points, so these masses are from one of 420, with any finer points near the band edges.", "The remaining notes are on the crystal's structure and ground state.", "The magnetic order is undecided, since the lowest states are too close to rank with confidence."], "on_the_method": {"known_error": "We have no test on magnets or on bands as narrow as its electrons' and holes', whose masses depend strongly on the functional and the U, and whose real carriers often hop as small polarons."}}, "run_times": {"this_property": ["r²SCAN+U single point with band energies, 11 runs (28 atoms, 96 k-points, spin-polarised): from 89 s (bands at 2 k-points) to 10 min (bands at 366 k-points) on 16 vCPUs, summing to 51 min.", "BoltzTraP2, band interpolation and Boltzmann transport, 2 runs (28 atoms, 28 bands): 9 s (99 irreducible k-points) and 9 s (903 irreducible k-points) on 4 vCPUs.", "Together these used 14 vCPU-hours."]}}